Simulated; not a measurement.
{"material": "amorphous SiO₂/largely crystalline HfO₂ with an oxide layer of 75% Ga and 25% C", "family": "dipole layers between amorphous silica and largely crystalline hafnia", "design": {"dopant": "C", "codopant": "Ga", "share": 75}, "added_cations_1e14_per_cm2": {"C": 1.81, "Ga": 5.44}, "method": "Learned potentials made this structure. NEP89 quenched the two films, and PET-MAD relaxed them, and then, with every mass set to 25 u, melted the middle of the stack at 5000 K, held it at 3200 K for 4.5 ps, cooled it to 1400 K in 9 ps and then to 100 K, and relaxed it. r²SCAN at 500 eV (PAW, Γ point, dipole correction) then relaxed it for up to 12 steps, towards 0.12 eV/Å. Atoms tagged 0 stayed where the potentials put them, and those tagged 2 moved as one body. The undoped stacks' and crystalline oxides' values were calculated beforehand in the DFT code, with the same PAW files. A threshold shift is the vacuum step of a blank, which is the same stack with a layer of HfO₂, less this stack's. In trials with C alone, no chain of bonds joined the silica to the hafnia in 12 of 16 cells. The shift of such a cell is that of two separate faces with the oxide between them, and not of a bonded gate stack. About half of the carbon was free CO₂.", "check_against_measurements": "This method missed its check: for six elements, differences between mean shifts were 0.32 V off, where 0.25 was allowed and predicting no change gives 0.44. That supports a large change's direction, and not its size. The other quantities are unchecked. No measured shift was compared for C. No measured shift was compared for Ga.", "limits": "There is no silicon channel, gate metal or fixed charge, and the layer was put at the interface by hand. The potentials have no explicit long-range electrostatics. PET-MAD's energies favour large dipoles more than r²SCAN's do, so it probably exaggerates differences between layers. The slab's free faces can set its gap. The melt's height is fixed by an assumed volume for each oxide, which the added thickness mostly repeats.", "note": "This is one small glass. Its step scatters from glass to glass by 0.6 to 1.2 V, depending on the layer, so only the mean of many is a prediction. A state's shares are as the DFT code divides it among the atoms, and another division would give other shares.", "zero_of_the_shifts": "The blank only adds HfO₂ to HfO₂, which should shift nothing, yet its vacuum step lies 0.26 ± 0.05 V from that of the stack with no layer, for an unknown cause. So the zero of these shifts is unsure by about that much, and those from the blank were mostly more negative than the measured ones.", "threshold_shift_of_all_cells_V": {"mean": 0.051, "standard_error": 0.082, "cells": 126, "mean_from_the_stack_with_no_layer": 0.314}, "r2SCAN": {"vacuum_step_hafnia_less_silica_eV": -0.891, "slab_gap_eV": 3.88, "highest_filled_state_shares": {"O": 0.95, "Si": 0.0, "Hf": 0.05, "C": 0.0, "Ga": 0.0}, "lowest_empty_state_shares": {"O": 0.55, "Si": 0.01, "Hf": 0.11, "C": 0.01, "Ga": 0.32}, "threshold_shift_V": -0.701, "largest_force_left_eV_per_angstrom": 0.089, "dopants": {"C": {"effective_coordination_number": 2.45, "oxygen_bond_angstrom": 1.219, "share_of_its_oxygens_on_Si": 0.2, "share_of_its_oxygens_on_Hf": 0.2}, "Ga": {"effective_coordination_number": 3.91, "oxygen_bond_angstrom": 1.876, "share_of_its_oxygens_on_Si": 0.05, "share_of_its_oxygens_on_Hf": 0.74}}, "Si_O_Si_bridges": 47, "oxygens_on_one_Si": 2, "O_O_bonds": 0}, "structure_from_the_learned_potentials": {"cell_angstrom": [10.5, 10.5, 29.0], "elements": "O O O Si O O Si O O Si Si Si O O Si Si O Si O Si O Si Si Si O O Si O Si O O O Si Si O O Si O O Si O O Si O O O O O O O O O O Si O Si Si O O Si O O O O O O O O Si O O O O O O O Hf Hf Hf Hf Hf Hf O Hf O Hf O O O O Hf O Hf O O O Hf O O Hf O O O O O O Hf Hf O O O O Hf Hf O O O O O O O O O O Hf O O O O O Hf Hf Hf Hf O Hf O Hf O O O O O Hf O O C C O O O O O Ga O O Ga O Ga Ga O Ga Ga O O", "tags": "100100001000001110111101111100100010100001000010111100110001100001110101211222212111111212221122221122111111212121212111212221212211222212121221111111111111111111111", "positions_angstrom": [[9.3, 10.007, 13.66], [1.394, 6.51, 7.423], [8.62, 4.161, 5.166], [0.322, 6.782, 11.112], [8.257, 10.079, 8.705], [5.277, 7.773, 5.637], [3.845, 8.242, 6.205], [9.301, 0.424, 6.604], [5.014, 8.378, 10.143], [4.896, 7.31, 8.916], [1.675, 0.043, 8.791], [8.517, 4.153, 8.294], [9.757, 8.275, 7.337], [2.667, 0.768, 7.754], [8.367, 10.095, 10.351], [6.956, 2.343, 11.046], [5.614, 2.511, 11.965], [6.628, 7.547, 6.491], [4.182, 6.004, 9.619], [2.556, 0.204, 11.868], [4.038, 2.192, 9.897], [7.352, 7.688, 12.114], [4.367, 3.67, 6.208], [4.607, 8.347, 11.732], [9.835, 10.291, 11.016], [9.771, 5.632, 11.647], [8.335, 5.044, 11.173], [0.218, 8.085, 12.092], [2.022, 5.938, 6.04], [6.277, 7.185, 8.058], [7.955, 8.614, 10.942], [3.202, 4.806, 6.074], [3.911, 0.792, 6.744], [8.727, 9.536, 7.255], [6.522, 2.678, 9.51], [3.847, 7.892, 7.809], [10.34, 9.67, 12.46], [3.892, 2.138, 5.786], [4.679, 3.568, 7.798], [0.535, 7.675, 8.143], [0.061, 2.708, 6.334], [7.998, 3.49, 11.586], [7.195, 4.681, 5.836], [7.486, 8.92, 6.423], [1.434, 8.998, 8.387], [0.747, 5.16, 5.324], [8.266, 6.492, 18.358], [3.81, 9.864, 5.963], [10.471, 7.181, 9.584], [7.47, 0.806, 10.998], [5.987, 8.382, 12.562], [3.083, 1.701, 12.232], [7.202, 4.192, 7.374], [10.064, 4.243, 5.985], [7.193, 6.135, 11.629], [3.368, 5.775, 11.034], [5.148, 2.332, 8.726], [7.341, 6.294, 5.775], [0.371, 0.977, 8.59], [4.072, 2.698, 11.436], [2.18, 0.092, 10.308], [2.702, 7.331, 5.451], [9.688, 4.899, 7.436], [8.979, 2.593, 8.41], [5.714, 4.137, 5.358], [1.776, 6.062, 11.018], [3.624, 4.256, 11.542], [8.297, 5.035, 9.582], [9.943, 1.676, 7.458], [3.927, 6.906, 12.065], [5.21, 1.019, 7.739], [1.271, 10.386, 12.799], [10.005, 0.822, 23.834], [6.77, 4.789, 16.537], [0.988, 6.796, 17.99], [1.256, 3.215, 21.818], [3.009, 4.632, 22.3], [1.256, 1.969, 23.406], [8.262, 7.214, 23.41], [9.999, 5.47, 18.583], [6.508, 4.633, 22.299], [8.222, 2.794, 19.722], [1.214, 4.204, 18.208], [8.247, 7.977, 19.807], [8.363, 9.323, 18.364], [2.954, 0.357, 18.393], [6.374, 7.049, 19.991], [8.267, 8.463, 21.827], [4.91, 8.116, 14.995], [1.258, 5.742, 22.019], [10.009, 9.878, 22.312], [1.26, 8.464, 21.826], [1.296, 2.911, 19.748], [10.014, 4.287, 20.214], [10.012, 8.51, 23.789], [3.007, 8.512, 23.782], [8.257, 1.967, 23.404], [3.006, 3.265, 23.775], [7.029, 10.133, 16.203], [6.419, 5.608, 18.346], [10.006, 3.263, 23.78], [4.757, 0.494, 22.016], [10.146, 9.54, 20.195], [1.776, 8.135, 15.48], [6.559, 9.607, 20.146], [10.08, 6.996, 20.042], [4.851, 8.364, 19.629], [2.842, 5.387, 18.379], [4.759, 5.746, 22.011], [2.755, 4.477, 20.224], [6.505, 3.263, 23.77], [3.357, 2.063, 19.458], [3.006, 9.88, 22.309], [6.784, 0.139, 18.326], [3.012, 6.069, 23.828], [8.488, 2.133, 15.348], [8.26, 0.49, 22.02], [9.965, 1.766, 20.059], [3.706, 9.598, 12.156], [2.84, 0.246, 16.419], [3.007, 0.824, 23.831], [8.642, 3.896, 18.107], [1.255, 0.492, 22.021], [4.755, 3.22, 21.816], [6.507, 9.881, 22.308], [6.621, 4.319, 20.084], [6.509, 6.07, 23.827], [4.836, 9.938, 18.24], [8.263, 3.215, 21.818], [8.26, 5.743, 22.016], [10.036, 0.274, 18.57], [8.472, 3.919, 16.111], [4.756, 1.97, 23.4], [4.76, 7.216, 23.406], [10.008, 6.068, 23.832], [10.009, 4.63, 22.304], [6.306, 1.861, 19.43], [1.259, 7.215, 23.411], [3.164, 7.136, 19.38], [6.51, 8.512, 23.78], [2.991, 9.588, 20.137], [4.758, 8.468, 21.824], [6.505, 0.823, 23.829], [1.268, 8.148, 19.699], [10.047, 5.191, 16.308], [8.373, 1.368, 18.15], [6.387, 4.795, 14.084], [8.735, 7.467, 14.68], [1.2, 1.436, 18.348], [5.256, 4.96, 14.022], [2.717, 5.871, 16.259], [9.973, 7.31, 14.774], [10.137, 10.418, 16.384], [3.477, 7.394, 15.636], [7.954, 7.549, 15.677], [1.29, 9.429, 18.146], [6.286, 8.403, 16.126], [5.565, 7.418, 17.626], [1.343, 9.803, 16.16], [8.693, 0.313, 15.272], [8.239, 7.502, 13.464], [0.784, 6.595, 16.086], [4.902, 3.098, 19.807], [7.549, 4.623, 14.061], [4.639, 4.491, 18.408]]}, "structure_after_r2SCAN": {"cell_angstrom": [10.5, 10.5, 29.0], "elements": "O O O Si O O Si O O Si Si Si O O Si Si O Si O Si O Si Si Si O O Si O Si O O O Si Si O O Si O O Si O O Si O O O O O O O O O O Si O Si Si O O Si O O O O O O O O Si O O O O O O O Hf Hf Hf Hf Hf Hf O Hf O Hf O O O O Hf O Hf O O O Hf O O Hf O O O O O O Hf Hf O O O O Hf Hf O O O O O O O O O O Hf O O O O O Hf Hf Hf Hf O Hf O Hf O O O O O Hf O O C C O O O O O Ga O O Ga O Ga Ga O Ga Ga O O", "tags": "100100001000001110111101111100100010100001000010111100110001100001110101211222212111111212221122221122111111212121212111212221212211222212121221111111111111111111111", "positions_angstrom": [[9.434, 9.756, 13.507], [1.394, 6.51, 7.423], [8.62, 4.161, 5.166], [0.417, 6.648, 11.052], [8.257, 10.079, 8.705], [5.277, 7.773, 5.637], [3.845, 8.242, 6.205], [9.301, 0.424, 6.604], [5.042, 8.372, 10.133], [4.896, 7.31, 8.916], [1.675, 0.043, 8.791], [8.517, 4.153, 8.294], [9.757, 8.275, 7.337], [2.667, 0.768, 7.754], [8.44, 10.006, 10.341], [7.027, 2.251, 11.008], [5.698, 2.405, 11.945], [6.628, 7.547, 6.491], [4.248, 5.979, 9.619], [2.662, 0.177, 11.842], [4.054, 2.222, 9.907], [7.458, 7.596, 12.112], [4.367, 3.67, 6.208], [4.7, 8.324, 11.732], [9.956, 10.142, 10.911], [9.848, 5.523, 11.596], [8.389, 4.97, 11.155], [0.417, 7.955, 12.006], [2.022, 5.938, 6.04], [6.277, 7.185, 8.058], [8.035, 8.516, 10.913], [3.202, 4.806, 6.074], [3.911, 0.792, 6.744], [8.727, 9.536, 7.255], [6.55, 2.599, 9.489], [3.847, 7.892, 7.809], [10.496, 9.516, 12.342], [3.892, 2.138, 5.786], [4.679, 3.568, 7.798], [0.535, 7.675, 8.143], [0.061, 2.708, 6.334], [8.082, 3.4, 11.506], [7.195, 4.681, 5.836], [7.486, 8.92, 6.423], [1.434, 8.998, 8.387], [0.747, 5.16, 5.324], [8.728, 5.831, 18.175], [3.81, 9.864, 5.963], [10.511, 7.096, 9.555], [7.583, 0.733, 11.002], [6.096, 8.315, 12.53], [3.148, 1.679, 12.242], [7.202, 4.192, 7.374], [10.064, 4.243, 5.985], [7.253, 6.038, 11.657], [3.459, 5.73, 11.039], [5.148, 2.332, 8.726], [7.341, 6.294, 5.775], [0.371, 0.977, 8.59], [4.159, 2.67, 11.46], [2.259, 0.081, 10.284], [2.702, 7.331, 5.451], [9.688, 4.899, 7.436], [8.979, 2.593, 8.41], [5.714, 4.137, 5.358], [1.856, 5.907, 10.956], [3.783, 4.244, 11.604], [8.283, 5.04, 9.569], [9.943, 1.676, 7.458], [3.955, 6.906, 12.057], [5.21, 1.019, 7.739], [1.381, 10.285, 12.74], [10.493, 0.116, 23.625], [7.163, 4.198, 16.37], [1.45, 6.169, 17.786], [1.744, 2.51, 21.609], [3.496, 3.927, 22.09], [1.744, 1.264, 23.197], [8.75, 6.509, 23.2], [10.477, 4.824, 18.385], [6.996, 3.928, 22.09], [8.718, 2.159, 19.504], [1.698, 3.567, 18.0], [8.728, 7.32, 19.599], [8.823, 8.68, 18.168], [3.416, -0.315, 18.152], [6.844, 6.397, 19.809], [8.755, 7.758, 21.617], [5.238, 7.655, 14.888], [1.745, 5.037, 21.81], [10.496, 9.173, 22.103], [1.747, 7.759, 21.617], [1.778, 2.252, 19.53], [10.487, 3.606, 19.994], [10.5, 7.805, 23.579], [3.495, 7.807, 23.573], [8.745, 1.262, 23.195], [3.493, 2.56, 23.565], [7.409, 9.574, 16.078], [6.869, 4.979, 18.197], [10.494, 2.558, 23.57], [5.244, -0.211, 21.806], [10.623, 8.859, 19.983], [2.115, 7.529, 15.227], [7.02, 8.937, 19.948], [10.56, 6.319, 19.846], [5.306, 7.698, 19.426], [3.324, 4.739, 18.153], [5.247, 5.041, 21.802], [3.251, 3.784, 20.0], [6.993, 2.558, 23.561], [3.838, 1.386, 19.216], [3.493, 9.175, 22.099], [7.235, -0.483, 18.177], [3.5, 5.364, 23.618], [8.807, 1.64, 15.208], [8.747, -0.215, 21.811], [10.448, 1.1, 19.853], [3.847, 9.614, 12.14], [3.272, -0.434, 16.178], [3.495, 0.119, 23.621], [9.13, 3.26, 17.872], [1.743, -0.213, 21.812], [5.242, 2.515, 21.606], [6.995, 9.176, 22.098], [7.116, 3.666, 19.883], [6.997, 5.365, 23.617], [5.304, 9.283, 18.019], [8.751, 2.51, 21.609], [8.748, 5.038, 21.806], [10.498, -0.37, 18.38], [8.879, 3.423, 15.904], [5.244, 1.265, 23.191], [5.248, 6.511, 23.196], [10.496, 5.363, 23.622], [10.497, 3.925, 22.094], [6.767, 1.237, 19.234], [1.747, 6.51, 23.201], [3.623, 6.458, 19.198], [6.998, 7.807, 23.57], [3.453, 8.92, 19.904], [5.246, 7.763, 21.614], [6.993, 0.118, 23.619], [1.733, 7.491, 19.484], [10.497, 4.648, 16.092], [8.836, 0.722, 17.975], [6.802, 4.559, 14.077], [8.964, 7.043, 14.561], [1.674, 0.779, 18.135], [5.668, 4.726, 14.036], [3.138, 5.284, 16.039], [10.192, 6.856, 14.602], [10.533, 9.855, 16.182], [3.834, 6.818, 15.412], [8.182, 6.907, 15.555], [1.731, 8.776, 17.908], [6.604, 7.86, 16.038], [5.951, 6.772, 17.485], [1.722, 9.211, 15.938], [9.005, -0.162, 15.205], [8.418, 7.405, 13.406], [1.192, 6.015, 15.881], [5.351, 2.444, 19.606], [7.969, 4.407, 13.949], [5.109, 3.835, 18.212]]}, "run_times": ["melt and quench of 2 cells with the learned potential PET-MAD, 64 runs (165 atoms): 2,053 to 5,381 s each on 4 vCPUs (AMD EPYC, Intel Xeon).", "r²SCAN relaxation, 126 runs (165 atoms): 139 to 1,157 s each on 16 vCPUs (AMD EPYC, Intel Xeon).", "HSE06 single point, 4 runs (165 atoms): 400 to 751 s each on 16 vCPUs (AMD EPYC, Intel Xeon)."]}